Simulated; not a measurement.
{"formula": "MnPuF6", "space_group": "Fm-3m", "property": "effective masses", "method": {"name": "r²SCAN+U without spin–orbit coupling or phonons, as the bare bands' conductivity masses, averaged over each edge's carriers at 300 K", "program": "The DFT code and BoltzTraP2 26.3.1"}, "notes": ["The distance to the next band is the least at one k-point, among the states within 0.1 eV of the edge.", "A density-of-states mass is that of one band with both spins which would hold as many carriers.", "The moments are held in their order, which a real crystal may have lost at 300 K. Another order, even of nearly the same energy, can halve or double a heavy mass.", "Values are capped at 50 mₑ. A heavier mass is only rough, and the interpolation's noise can make it far too light.", "These masses can depend strongly on the U, and with the same U two codes differed by a quarter in one of our tests. Real carriers in such a crystal may hop as small polarons, which are left out.", "In reality an actinide's 5f bands are much changed by spin–orbit coupling and by correlation, which are left out, so the figures for any edge that is made of them are only a rough guide.", "The remaining notes are on the crystal's structure and ground state.", "A partly filled 5f shell has several states in r²SCAN, and a calculation can end in one that is up to 0.1 eV per atom above the lowest, with another gap and another ranking of the magnetic orders.", "r²SCAN puts the filled 5f levels of plutonium too high and the empty ones too low, so the real gap may be much wider than r²SCAN's, as it was by 1.5 to 2 eV in our tests of three dioxides.", "With spin–orbit coupling a gap in r²SCAN+U is usually too narrow, so it needn't be nearer the real one than the gap without.", "r²SCAN+U can choose the wrong magnetic order, or give one to a crystal that really has none."], "caution": "Some of these results are doubtful; see the notes after them.", "structure": {"cell": {"a": 8.47}, "sites": [["Mn", "4a", 0, 0, 0], ["Pu", "4b", 0.5, 0.5, 0.5], ["F", "24e", 0.2446, 0, 0]], "relaxed_in": "r²SCAN+U (U = 1.7 eV on Mn)", "starting_structure": "a calculated one from the Alexandria database"}, "values": {"electron_mass_mₑ": 4.8, "electron_density_of_states_mass_mₑ": 7.8, "effective_density_of_conduction_states_at_300_K_per_cm3": 5.4e+20, "conduction_bottom_at": "L", "distance_to_the_next_conduction_band_of_its_spin_eV": 0.05, "distance_to_the_conduction_bottom_of_the_other_spin_eV": 1.92, "hole_mass_mₑ": "over 50", "hole_density_of_states_mass_mₑ": 38, "effective_density_of_valence_states_at_300_K_per_cm3": 6e+21, "valence_top_at": "W", "distance_to_the_next_valence_band_of_its_spin_eV": 0.51, "distance_to_the_valence_top_of_the_other_spin_eV": "over 3"}, "ground_state": {"method": "r²SCAN+U", "program": "dft", "energy_above_hull_meV_per_atom": 58, "magnetic_order": "ferromagnetic"}, "notes_on_the_results": {"notes": ["The valence band comes within 0.02 eV of its top at L too.", "Holes, whose edge lies at W: 3800 mₑ in all directions. Their band comes within 0.02 eV of that edge at L, where the gap counts as direct. Their density-of-states mass, that of one band with both spins which would hold as many carriers as all their valleys do, is 38.4 mₑ. At the edge's own wavevector, the next band of its spin lies 0.54 eV lower. Among the states within 0.1 eV of the edge, that vertical distance falls to about 0.51 eV. The other spin's edge lies about 3.56 eV lower.", "The gap of these bands, 1.03 eV, is well under HSE06's, 2.68, so their edges may be other states than the real ones, or have other shapes.", "The remaining notes are on the crystal's structure and ground state.", "The ground state's moments on plutonium are the spins alone, without the orbital moments that spin–orbit coupling brings. The real moments on plutonium, and their order, may be quite different, or they may vanish."], "on_the_method": {"known_error": "We have no test on magnets or on bands as narrow as its electrons' and holes', whose masses depend strongly on the functional and the U, and whose real carriers often hop as small polarons."}}, "run_times": {"this_property": ["r²SCAN+U single point with band energies, 2 runs (8 atoms, 8×8×8 k-mesh, spin-polarised): 16 s (bands at 2 k-points) and 21 s (bands at 20 k-points) on 4 vCPUs (AMD EPYC).", "r²SCAN+U single point with band energies, 5 runs (8 atoms, 8×8×8 k-mesh, spin-polarised): from 13 s (bands at 83 k-points) to 20 s (bands at 320 k-points) on 16 vCPUs, summing to 84 s.", "BoltzTraP2, band interpolation and Boltzmann transport (8 atoms, 4 bands, 358 irreducible k-points): 12 s on 4 vCPUs (Intel Xeon).", "Together these used 26 vCPU-minutes."]}}